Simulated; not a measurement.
{"formula": "K3LiCd2F9", "space_group": "P-3m1", "property": "band gap", "method": {"name": "HSE06, without phonons or spin–orbit coupling", "program": "dft", "known_error": "In our tests HSE06 and r²SCAN disagreed on which magnets are half-metals, as on Co₂MnSi and Co₂FeSi, and we have no test of one spin's gap against measurement."}, "notes": ["HSE06 exaggerates a metal's splitting of the spins, and can make a half-metal of one that really has no such gap, or no moments.", "The calculation keeps the crystal's symmetry, so it could miss a gap that needs orbitals or charges to order, or atoms to pair.", "The remaining notes are on the crystal's structure and ground state.", "Without a U, r²SCAN can turn an insulating oxide or halide with moments into a metal.", "r²SCAN can give a metal moments that are too large, or that the real one lacks, and can choose the wrong order."], "caution": "The crystal's structure or ground state is in some doubt; see the notes after the results.", "values": {"band_gap_eV": 0.0, "gap_of_one_spin_eV": 6.85, "sizes_of_the_largest_moments_within_atomic_spheres_μB": {"Cd": 0.12, "F": 0.11}}, "structure": {"cell": {"a": 5.92, "c": 7.346}, "sites": [["K", "1a", 0, 0, 0], ["K", "2d", "1/3", "2/3", 0.3524], ["Li", "1b", 0, 0, 0.5], ["Cd", "2d", "1/3", "2/3", 0.8195], ["F", "3e", 0.5, 0, 0], ["F", "6i", 0.1599, 0.8401, 0.6611]], "relaxed_in": "r²SCAN", "starting_structure": "a calculated one from the Alexandria database"}, "ground_state": {"method": "r²SCAN", "program": "dft", "energy_above_hull_meV_per_atom": 19, "band_gap_eV": 0.0, "magnetic_order": "ferromagnetic", "kind_of_order_is_decided_in_this_method": false}, "notes_on_the_results": {"notes": ["It is a half-metal in HSE06: the majority spin has a gap of 6.85 eV, with the Fermi level about 0.7 eV above the gap's lower edge.", "In r²SCAN it is a half-metal too.", "The remaining notes are on the crystal's structure and ground state.", "The magnetic order is undecided, since a rougher run with opposed spins, which are slight within the atomic spheres, ended near or below parallel spins and wasn't followed up.", "The ground state's Fermi level lies about 0.2 eV below a gap of about 5.1 eV, with 1 hole between them for every 15 atoms."]}, "run_times": {"this_property": ["HSE06 single point with band energies (15 atoms, 100 k-points, bands at 7 k-points, spin-polarised): 1.9 min on 16 vCPUs (Intel Xeon)."]}}